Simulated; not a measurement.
{"formula": "Ni2HfSn", "space_group": "Fm-3m", "property": "sound speeds, the Debye temperature, and rough estimates of the thermal conductivity", "method": {"name": "Christoffel's equation for sound, starting from the crystal as relaxed in RPBE", "program": "dft", "run_in": "RPBE", "by_quantity": ["Debye temperature, longitudinal speed of sound, transverse speed of sound: RPBE, from the elastic constants"], "in_general": "The elastic constants, from strained cells in the ground state's own method, give the speeds and the Debye temperature. Cahill's model gives the conductivity of a glass, and Slack's formula a rough one for the crystal, with no scattering calculated and the anharmonicity guessed from Poisson's ratio. In our test on 51 measured crystals, with r²SCAN's elastic constants, Slack's was typically off by a factor of 2.6, either way. The ground state's own program gives the stresses. Our own scripts fit the elastic constants to them, and apply the published formulas."}, "values": {"longitudinal_sound_speed_of_a_polycrystal_in_km/s": 4.33, "shear_sound_speed_of_a_polycrystal_in_km/s": 2.04, "Debye_mean_of_the_sound_speeds_in_km/s": 2.25, "highest_sound_speed_in_any_direction_in_km/s": 4.68, "lowest_sound_speed_in_any_direction_in_km/s": 1.45, "acoustic_impedance_of_a_polycrystal_in_MRayl": 46.8, "Debye_temperature_from_the_elastic_constants_in_K": 266, "least_lattice_thermal_conductivity_at_300_K_by_Cahill's_model_in_W/(m_K)": 0.69, "lattice_thermal_conductivity_at_300_K_by_Slack's_formula_in_W/(m_K)": null}, "structure": {"cell": {"a": 6.339}, "sites": [["Ni", "8c", 0.25, 0.25, 0.25], ["Hf", "4a", 0, 0, 0], ["Sn", "4b", 0.5, 0.5, 0.5]], "relaxed_in": "RPBE", "starting_structure": "a measured one from the Crystallography Open Database"}, "notes_on_the_results": {"notes": ["Sound, from the elastic constants by the DFT code's RPBE: in a polycrystal 4.33 km/s lengthwise and 2.04 in shear, from a bulk modulus of 143 GPa, a shear modulus of 44.8 GPa and a density of 10.81 g/cm³. Its acoustic impedance is 46.8 MRayl.", "The three waves' speeds in km/s are 4.00, 2.56 and 2.56 along a. Over all directions they range from 1.45 to 4.68.", "Debye temperature: 266 K, from a mean speed of 2.25 km/s, which is over the single crystal's directions and weights the slowest waves most.", "Cahill's model gives 0.69 W/(m K) at 300 K for the conductivity that its lattice would have as a glass, which is roughly the least that it could have.", "In RPBE it is a metal, whose electrons carry and scatter heat, so Slack's estimate is left out."]}, "run_times": {"this_calculation": ["RPBE relaxation in a fixed cell for the elastic constants, 2 runs (4 atoms, 17×17×17 k-mesh, 3 steps): 19 to 22 s each on 16 vCPUs (AMD EPYC)."]}}